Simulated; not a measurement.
{"formula": "La4SeS3", "space_group": "Cmmm", "property": "optical response and colour of a metal", "method": {"name": "r²SCAN+rVV10", "program": "dft", "known_error": "In our tests on 21 metals, its reflectance near 633 nm missed the measured one by 4 percentage points in the median, but by 19 to 28 in copper, TiN and AuAl₂, and in an earlier test by 38 in VN."}, "notes": ["The spectrum is that of independent particles, without local fields or spin–orbit coupling. The free electrons' damping isn't calculated, but taken as 0.1 eV. The transitions between bands are smeared by 0.1 eV, and their lifetimes, which would smooth peaks and dips, are left out.", "A reflectance is a flat surface's at normal incidence, and the colour is that of its mirror reflection in daylight. They and ε are means over polarisations. The film is free-standing and has that mean ε, and the sunlight is AM1.5G. The sphere is far smaller than the wavelength, and a value for a range is a mean over photon energy.", "r²SCAN+rVV10 misplaces the f levels of La, so the transitions from or to them are unreliable.", "The lowest plasmon is taken as the first energy at which ε₁ rises through zero with an ε₂ under 2, or under 5 if that zero is sharp. The strongest peak of energy loss can lie far higher. Over 8 eV ε₁ often grazes zero, so the plasmon can be many eV wide, and another zero could have counted. Its energy hasn't been tested against measurement."], "values": {"unscreened_plasma_energy_of_free_electrons_eV": 4.17, "least_unscreened_plasma_energy_over_polarisations_eV": 3.69, "polarisation_of_plasmon_and_onset": "along c", "lowest_plasmon_eV": 11.73, "interband_onset_eV": null, "reflectance_percent": {"450 nm": 20, "550 nm": 23, "633 nm": 62, "650 nm": 66}, "permittivity_at_633_nm": {"ε1": -3.1, "ε2": 2.0}, "interband_ε2": {"0.5 eV": 61, "0.75 eV": 18, "1 eV": 7.6, "1.25 eV": 3.7, "1.5 eV": 2.5, "2 eV": 1.8, "3 eV": 2.5, "5 eV": 4.6}, "plasmonic_quality_−ε1/ε2_at_633_nm": 1.5, "colour_CIELAB": {"L*": 62, "a*": 30, "b*": 18, "C*": 35}, "sunlight_absorbed_by_an_opaque_piece_percent": 39, "daylight_through_a_10_nm_film_percent": 78, "width_of_hyperbolic_range_eV": 0.0, "absorption_of_a_small_sphere_in_water_um2_per_um3": {"400 to 700 nm": 44, "700 to 1350 nm": 11}, "mean_interband_ε2_from_800_to_2500_nm": 13}, "structure": {"cell": {"a": 8.382, "b": 11.845, "c": 4.184}, "sites": [["La", "4g", 0.238, 0, 0], ["La", "4j", 0, 0.244, 0.5], ["Se", "2c", 0.5, 0, 0.5], ["S", "2d", 0, 0, 0.5], ["S", "4e", 0.25, 0.25, 0]], "relaxed_in": "r²SCAN+rVV10", "starting_structure": "a calculated one from the Alexandria database"}, "ground_state": {"method": "r²SCAN+rVV10", "program": "dft", "energy_above_hull_meV_per_atom": 4, "magnetic_order": "none"}, "notes_on_the_results": {"notes": ["The free electrons' plasma energy is 4.17 eV (3.7 along a, 4.2 along b and 4.6 along c). The plasmon is given for light polarised along c, where the crystal conducts best. That polarisation's ε₁ first rises through zero at 2.27 eV, but with an ε₂ of 2.1 that is too damped to count as a plasmon. With such a loss a zero counts only if its width is under a fifth of its energy, and this one's width is 0.55 eV. The lowest zero that is sharp, or has little loss, is the plasmon at 11.73 eV.", "Up to 8 eV, the mean ε₂ of the transitions between bands has local peaks of 3.3 at 2.6 eV and 8.8 at 6.0 eV. For light polarised along c, the ε₂ of the transitions between bands is already over 1 at 0.3 eV, the lowest energy that is looked at, so no onset is given. A clear window, in which it stays under 1 just above the plasmon, is looked for only where the plasmon lies under 5 eV.", "Between 0.5 and 5 eV, a small sphere of it in water absorbs with its most prominent peak at 1.94 eV, where its cross-section for each volume is 99 μm² per μm³ and ε is −3.2 + 2.0i. The sphere's plasmon needs ε₁ near −3.5 and a small ε₂."]}, "run_times": {"this_property": ["r²SCAN+rVV10 single point with independent-particle optics (8 atoms, 324 k-points, 147 bands, k·p interpolation between the k-points): 2.1 min on 4 vCPUs (AMD EPYC)."]}}